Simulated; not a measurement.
{"formula": "HgBeTe2", "space_group": "P-4m2", "property": "Bader charges", "method": {"name": "r²SCAN+rVV10, with Bader's analysis of the density", "program": "our DFT code", "known_error": "In our tests on over 100 crystals, our DFT code's and VASP's mean charges of an element differed by 0.01 e in the median, and by about 0.3 e at most, in perchlorates, where our DFT code's match a calculation with all the electrons."}, "notes": ["A Bader charge is not an oxidation state: in a salt it's usually smaller, and in an alloy it also counts how the atoms share the space.", "Our own script averages the atoms' charges, and gives any maximum of the density on a bond between two like atoms of a non-metal or metalloid to those atoms.", "The values leave out spin–orbit coupling.", "The remaining notes are on the crystal's structure and ground state.", "Without spin–orbit coupling, a narrow gap in r²SCAN+rVV10 of a compound of Sb, Te, Hg or Tl can be too wide as well as too narrow.", "With spin–orbit coupling a gap in r²SCAN+rVV10 is usually too narrow, so it needn't be nearer the real one than the gap without."], "structure": {"cell": {"a": 4.238, "c": 6.248}, "sites": [["Hg", "1a", 0, 0, 0], ["Be", "1c", 0.5, 0.5, 0.5], ["Te", "2g", 0, 0.5, 0.2919]], "relaxed_in": "r²SCAN+rVV10", "starting_structure": "a calculated one from the Open Quantum Materials Database"}, "values": {"mean_charges_e": {"Hg": 0.15, "Be": 1.55, "Te": -0.85}, "mean_basin_volumes_Å3": {"Hg": 28.3, "Be": 3.3, "Te": 40.3}}, "ground_state": {"method": "r²SCAN+rVV10", "program": "our DFT code", "energy_above_hull_meV_per_atom": 52, "magnetic_order": "none"}, "run_times": {"this_property": ["Our DFT code, r²SCAN+rVV10 single point with Bader charges (4 atoms, 384 k-points): 12 s on 4 vCPUs (AMD EPYC)."]}}